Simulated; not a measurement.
{"formula": "Hf2Ru3Al", "space_group": "P4/mmm", "property": "plasma frequency and Fermi velocity", "method": {"name": "r²SCAN", "program": "The DFT code and BoltzTraP2 26.3.1", "known_error": "In our tests on 28 metals, its plasma frequencies missed the measured ones by 13% in the median and were mostly too high, most of all in the magnets Fe and FeSn, at 1.7 and 2.6 times the measured."}, "notes": ["BoltzTraP2 interpolated the bands from 216 irreducible k-points. The sums over the Fermi surface are at 300 K, without spin–orbit coupling. The plasma frequency is Drude's, unscreened. All electrons are taken to have one mean free path λ, which isn't calculated. Correlations that make electrons heavier are left out."], "values": {"plasma_frequency_eV": 4.92, "rms_fermi_velocity_1e5_m_per_s": 6.45, "resistivity_times_mean_free_path_1e-16_ohm_m2": 14.2, "lowest_plasma_frequency_eV": 4.74, "highest_plasma_frequency_eV": 5.0, "resistivity_times_mean_free_path_along_best_axis_1e-16_ohm_m2": 13.8, "resistivity_times_mean_free_path_along_worst_axis_1e-16_ohm_m2": 14.4}, "structure": {"cell": {"a": 3.174, "c": 9.347}, "sites": [["Hf", "2g", 0, 0, 0.1764], ["Ru", "1c", 0.5, 0.5, 0], ["Ru", "2h", 0.5, 0.5, 0.3451], ["Al", "1b", 0, 0, 0.5]], "relaxed_in": "r²SCAN", "starting_structure": "a calculated one from the Alexandria database"}, "ground_state": {"method": "r²SCAN", "program": "dft", "energy_above_hull_meV_per_atom": 10, "magnetic_order": "none"}, "notes_on_the_results": {"notes": ["The plasma frequency is 5.00 eV in the ab plane and 4.74 along c, with a root mean square of 4.92. On their own k-mesh, these sums have 0.35 states per eV and atom at the Fermi level.", "The resistivity times λ is 14.4 × 10⁻¹⁶ Ω m² in the ab plane and 13.8 along c, with a harmonic mean of 14.2."]}, "run_times": {"this_property": ["r²SCAN single point with band energies, 3 runs (6 atoms, 432 k-points): from 12 s (bands at 90 k-points) to 23 s (bands at 320 k-points) on 4 vCPUs (AMD EPYC), summing to 53 s.", "BoltzTraP2, band interpolation and Boltzmann transport, 2 runs (6 atoms, 5 bands): 15 s (216 irreducible k-points) and 16 s (90 irreducible k-points) on 4 vCPUs (AMD EPYC).", "Together these used 5.6 vCPU-minutes."]}}